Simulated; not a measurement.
{"formula": "Pd12Ag6Se", "space_group": "R-3", "property": "Bader charges", "method": {"name": "r²SCAN, with Bader's analysis of the density", "program": "our DFT code", "known_error": "In our tests on over 100 crystals, our DFT code's and VASP's mean charges of an element differed by 0.01 e in the median, and by about 0.3 e at most, in perchlorates, where our DFT code's match a calculation with all the electrons."}, "notes": ["A Bader charge is not an oxidation state: in a salt it's usually smaller, and in an alloy it also counts how the atoms share the space.", "Our own script averages the atoms' charges, and gives any maximum of the density on a bond between two like atoms of a non-metal or metalloid to those atoms.", "Electrons between the atoms, as in an electride, count as an atom's unless the density has a maximum there."], "caution": "The crystal's structure or ground state is in some doubt; see the notes after the results.", "structure": {"cell": {"a": 12.255, "c": 6.887}, "sites": [["Pd", "18f", 0.0189, 0.1405, 0.6676], ["Pd", "18f", 0.0721, 0.5616, 0.6646], ["Ag", "18f", 0.0348, 0.28, 0.3369], ["Se", "3a", 0, 0, 0]], "relaxed_in": "r²SCAN", "starting_structure": "a calculated one from the Alexandria database"}, "values": {"mean_charges_e": {"Pd": -0.06, "Ag": 0.14, "Se": -0.09}, "mean_basin_volumes_Å3": {"Pd": 15.8, "Ag": 15.3, "Se": 16.7}}, "ground_state": {"method": "r²SCAN", "program": "our DFT code", "energy_above_hull_meV_per_atom": 47, "magnetic_order": "none", "kind_of_order_is_decided_in_this_method": false}, "notes_on_the_results": {"notes": ["The remaining notes are on the crystal's structure and ground state.", "The magnetic order is undecided, since the lowest states are too close to rank with confidence."]}, "run_times": {"this_property": ["Our DFT code, r²SCAN single point with Bader charges (19 atoms, 7×7×7 k-mesh): 30 s on 16 vCPUs (Intel Xeon)."]}}